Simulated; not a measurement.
{"guest": "Ru", "face": "hexagonal MoSi₂(10-11)", "about": "Ru in place of Mo, from the face inwards. That bears on whether it gathers at the face of a growing film of MoSi2, or is buried in it. The face was cut from the crystal with a = 4.61, c = 6.60 Å, with Si outermost.", "method": "Plane-wave PAW DFT in VASP 6.6.1, with its usual datasets at 450 eV. rev-vdW-DF2 made the structures, from the proposals of the learned potential PET-MAD. RPBE, BEEF-vdW and r²SCAN+rVV10 are single points on those, with all lengths scaled to each one's own lattice. The face is an ideal one, in a small cell with no other defect, and energies are electronic unless they say otherwise. The slab is Mo18Si40, 10.2 Å thick with its lowest 18 atoms held, in a cell of 0.71 nm² by 23.8 Å. Its k-mesh is 3×3 for structures and 4×4 shifted for energies, which are extrapolated from a Gaussian smearing of 0.2 eV, and have a dipole correction. The slab's runs have no spin, and each state was tested for a magnet from one start in rev-vdW-DF2. Against rev-vdW-DF2's, lengths are +0.5% in RPBE, +0.0% in BEEF-vdW, -0.5% in r²SCAN+rVV10. The guest is counted from solid Ru, and the atom that it replaces from solid Mo, which needn't be in equilibrium with this compound.", "search": "One Mo atom was replaced in each of 4 of its planes. At each site, PET-MAD relaxed 32 starts up to 1.5 Å off the site, and DFT the lowest one or two that stayed within 2.4 Å of it and left the other atoms on theirs. Any structure in which whole planes of the film had slid was set aside, even if lower, since these values are for the unfaulted film. The guest may be lower between the atoms, on top of the face, or where a neighbour has filled the site, none of which is sought here, and nor is any barrier.", "known_errors": ["Our check against measurements, mostly quoted ones, had only lone atoms in pure metals, with no halogen and only two on a lattice site. It added the interstitials' zero-point energies. For the deepest H's energy against the enthalpy of solution in the bulk, in 14 cases (H), rev-vdW-DF2 was off by a mean 0.11 eV (24% of their mean size), and by 21% in the changes between them, which met our mark. The first figure is 42% in RPBE, 52% in BEEF-vdW and 23% in r²SCAN+rVV10. For the face's state against the deepest, beside the enthalpy of segregation, in 15 cases (C, S, Si and H), rev-vdW-DF2 was off by a mean 0.29 eV (23% of their mean size), and by 56% in the changes between them, which missed our mark. The first figure is 25% in RPBE, 25% in BEEF-vdW and 30% in r²SCAN+rVV10. Those on a lattice site were off by 0.70 eV (50%) and 0.75 eV (79%), against measurements that we had marked beforehand as weak.", "In random samples, the differences between a case's states and tops moved by a mean 0.01 eV (1% of their mean size) and at most 0.10 eV, in 174 cases, with two more k-points each way in rev-vdW-DF2. Lone atoms' formation energies then moved by a mean 0.01 eV (1% of their mean size) and at most 0.14 eV, in 171 cases. The Bader charges' grid wasn't tested.", "Our DFT code, a second code with its own datasets, differed on the energies between states and tops by a mean 0.02 eV (1% of their mean size) and at most 0.14 eV, in 122 cases, and in r²SCAN+rVV10 by a mean 0.02 eV (1% of their mean size) and at most 0.15 eV, in 122 cases. It didn't repeat the formation energies.", "On lattice sites, a larger slab moved those differences in rev-vdW-DF2 by a mean 0.11 eV (13% of their mean size) and at most 0.53 eV, in 18 cases, and the formation energies by a mean 0.09 eV (5% of their mean size) and at most 0.59 eV, in 20 cases.", "Between the atoms, a larger slab moved those differences in rev-vdW-DF2 by a mean 0.08 eV (4% of their mean size) and at most 0.37 eV, in 9 cases, and the formation energies by a mean 0.05 eV (4% of their mean size) and at most 0.20 eV, in 9 cases.", "With three times the starts, on the same potential, 1 of 119 states and 1 of 15 tops were new or over 0.05 eV lower."], "sites": [{"site_under_the_outermost_atoms_Å": 1.2, "the_guest_lies": "in the site", "formation_energy_eV": {"rev-vdW-DF2": -0.34, "RPBE": -0.37, "BEEF-vdW": -0.38, "r²SCAN+rVV10": -0.42, "range": "0.08 eV, 21% of their mean size", "signs": "agree"}, "energy_over_that_at_4.6_Å_eV": {"rev-vdW-DF2": -0.53, "RPBE": -0.51, "BEEF-vdW": -0.54, "r²SCAN+rVV10": -0.56, "range": "0.05 eV, 9% of their mean size", "signs": "agree"}, "in_rev-vdW-DF2": {"move_off_the_site_Å": 0.13, "height_over_the_clean_face's_outermost_atoms_Å": -1.33, "nearest_neighbours_Å": {"Si": [2.41, 2.5, 2.53, 2.54, 2.58, 2.6, 2.63, 2.76]}, "bader_charge_e": -0.77, "largest_move_of_a_film_atom_Å": 0.1, "it_and_its_neighbours_Å": "Ru 0.00 0.00 -1.33; Si -1.11 -0.33 -3.45; Si -2.38 -0.70 -0.99; Si 1.40 0.44 -3.39; Si 1.77 1.66 -0.58; Si 0.04 2.41 -2.25; Si 1.36 -2.02 -2.24; Si -1.27 1.89 -0.01; Si 0.01 -2.44 -0.03"}}, {"site_under_the_outermost_atoms_Å": 1.7, "the_guest_lies": "in the site", "formation_energy_eV": {"rev-vdW-DF2": -0.06, "RPBE": -0.09, "BEEF-vdW": -0.1, "r²SCAN+rVV10": -0.12, "range": "0.06 eV, of values near zero", "signs": "agree"}, "energy_over_that_at_4.6_Å_eV": {"rev-vdW-DF2": -0.26, "RPBE": -0.24, "BEEF-vdW": -0.26, "r²SCAN+rVV10": -0.26, "range": "0.02 eV, 8% of their mean size", "signs": "agree"}, "in_rev-vdW-DF2": {"move_off_the_site_Å": 0.16, "height_over_the_clean_face's_outermost_atoms_Å": -1.83, "nearest_neighbours_Å": {"Si": [2.5, 2.52, 2.54, 2.6, 2.61, 2.66, 2.67, 2.68, 2.75]}, "bader_charge_e": -0.65, "largest_move_of_a_film_atom_Å": 0.12, "it_and_its_neighbours_Å": "Ru 0.00 0.00 -1.83; Si -1.84 0.71 -3.36; Si 1.29 -1.95 -2.76; Si -1.82 -1.72 -2.22; Si 1.32 0.41 -4.03; Si -0.03 2.45 -2.74; Si 1.13 1.58 -0.02; Si 2.46 -0.42 -0.91; Si -1.34 1.94 -0.55; Si -0.01 -2.45 -0.58"}}, {"site_under_the_outermost_atoms_Å": 2.4, "the_guest_lies": "in the site", "formation_energy_eV": {"rev-vdW-DF2": -0.26, "RPBE": -0.31, "BEEF-vdW": -0.29, "r²SCAN+rVV10": -0.35, "range": "0.09 eV, 30% of their mean size", "signs": "agree"}, "energy_over_that_at_4.6_Å_eV": {"rev-vdW-DF2": -0.46, "RPBE": -0.46, "BEEF-vdW": -0.45, "r²SCAN+rVV10": -0.49, "range": "0.04 eV, 9% of their mean size", "signs": "agree"}, "in_rev-vdW-DF2": {"move_off_the_site_Å": 0.11, "height_over_the_clean_face's_outermost_atoms_Å": -2.46, "nearest_neighbours_Å": {"Si": [2.46, 2.52, 2.53, 2.56, 2.57, 2.62, 2.63, 2.64, 2.9]}, "bader_charge_e": -0.72, "largest_move_of_a_film_atom_Å": 0.23, "it_and_its_neighbours_Å": "Ru 0.00 0.00 -2.46; Si -1.16 -1.53 -4.00; Si -2.45 0.53 -2.74; Si 1.34 0.40 -4.57; Si 1.30 -1.98 -3.42; Si 2.45 0.75 -2.22; Si -0.04 2.44 -3.41; Si 1.09 0.30 -0.08; Si -1.25 -0.20 -0.14; Si 0.00 -2.47 -0.94"}}, {"site_under_the_outermost_atoms_Å": 4.6, "the_guest_lies": "in the site", "formation_energy_eV": {"rev-vdW-DF2": 0.2, "RPBE": 0.15, "BEEF-vdW": 0.16, "r²SCAN+rVV10": 0.14, "range": "0.06 eV, 37% of their mean size", "signs": "agree"}, "in_rev-vdW-DF2": {"move_off_the_site_Å": 0.07, "height_over_the_clean_face's_outermost_atoms_Å": -4.61, "nearest_neighbours_Å": {"Si": [2.54, 2.56, 2.58, 2.63, 2.64, 2.65, 2.66, 2.66, 2.82, 2.85]}, "bader_charge_e": -0.63, "largest_move_of_a_film_atom_Å": 0.08, "it_and_its_neighbours_Å": "Ru 0.00 0.00 -4.61; Si 1.75 1.73 -4.00; Si -1.16 -0.29 -6.87; Si -2.47 -0.72 -4.56; Si 1.76 -0.60 -2.76; Si 1.30 0.44 -6.87; Si -0.02 2.41 -5.71; Si -0.08 -2.35 -3.38; Si 1.32 -2.02 -5.71; Si -1.40 2.10 -3.35; Si -1.40 -0.37 -2.16"}}], "run_times": ["rev-vdW-DF2 single points on a crystal at several volumes in VASP, 3 runs (1 to 9 atoms): 353 to 502 s each on 16 vCPUs (AMD EPYC, Intel Xeon).", "RPBE single points on a crystal at several volumes in VASP, 3 runs (1 to 9 atoms): 25 to 166 s each on 16 vCPUs (AMD EPYC, Intel Xeon).", "BEEF-vdW single points on a crystal at several volumes in VASP, 3 runs (1 to 9 atoms): 384 to 733 s each on 16 vCPUs (AMD EPYC).", "r²SCAN+rVV10 single points on a crystal at several volumes in VASP, 3 runs (1 to 9 atoms): 94 to 584 s each on 16 vCPUs (AMD EPYC).", "a search with the learned potential PET-MAD, 5 runs (58 atoms): 32 to 86 s each on 16 vCPUs (AMD EPYC, Intel Xeon).", "rev-vdW-DF2 relaxation of a slab in VASP, with the learned potential PET-MAD choosing the steps, 6 runs (58 atoms): 471 to 702 s each on 16 vCPUs (AMD EPYC, Intel Xeon).", "rev-vdW-DF2 single point on a slab in VASP, with Bader's charges by critic2, 5 runs (58 atoms): 423 to 528 s each on 16 vCPUs (AMD EPYC, Intel Xeon).", "RPBE, BEEF-vdW and r²SCAN+rVV10 single points on a slab in VASP, 5 runs (58 atoms): 1,639 to 2,832 s each on 16 vCPUs (AMD EPYC, Intel Xeon).", "rev-vdW-DF2 test for spin in VASP, 5 runs (58 atoms): 906 to 1,189 s each on 16 vCPUs (AMD EPYC, Intel Xeon)."]}